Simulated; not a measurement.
{"material": "amorphous Ge₂₃Ga₅Se₇₂", "family": "infrared chalcogenide glasses", "design": {"base": "Se", "second": "Ga", "second_percent": 5, "third": "Ge", "third_percent": 23, "fourth": null, "fourth_percent": 0}, "nominal_atomic_percent": {"Ga": 5.0, "Ge": 23.0, "Se": 72.0}, "method": "One cell of this glass, which learned potentials quenched from the melt and DFT then relaxed. One cell's values scatter about the glass's. The melts were cooled under a load, which was chosen to bring six trial glasses near their measured densities. So fast a quench leaves more disorder than a real glass has, and the composition may really crystallise or unmix. VASP then calculated the cells in r²SCAN+rVV10 at one k-point, without spin. A cell counts as relaxed if no force is over 0.15 eV/Å. A learned potential proposes how the ions follow a strain or a field, and directions in which it slides are pinned. That can leave one cell's modulus a fifth too high. The moduli are Voigt's averages, an upper bound. Neighbours are counted within 0.4 Å of the sum of their covalent radii but not across four-membered rings, and their means are over the atoms. The mean bond length averages each kind of bond's median. The formation energy is from the elements' crystals and molecules, whose runs had their own cutoff and k-meshes, with no correction. The electrons' responses are plain r²SCAN's. The spectrum is of independent electrons on a finer mesh, with the empty bands raised by HSE06's shift. Tauc's line is fitted where α is 100,000 to 400,000 per cm. The index is at 1550 nm, from that spectrum alone. The index leaves out the defects' absorption, below the Tauc gap or under 0.25 eV in r²SCAN. A nearly gapless cell's index can be a fifth from the others'.", "check_against_measurements": {"summary": "Against measurements on chalcogenide films and glasses, this method's mean error, and its root-mean-square error in a change, were: density 3% low and 4% (32 cases, and 1 with no value); Young's modulus 14% low and 20% (32 cases); index 7% high and 11% (18 cases); dielectric constant κ 4% high and 24% (8 cases, and 2 with no value); Tauc gap 22% low and 29% (27 cases). Over amorphous materials of all sorts, they were 1% high and 2% for 50 bond lengths, and 1% high and 13% for 53 coordination numbers. Between like materials the Tauc gap did no better than predicting no change. There were too few cases to judge dielectric constant κ. No formation energy or thermal conductivity was compared.", "properties": {"density": {"bar": "met", "least_change_taken_as_resolved": "10%"}, "Young's modulus": {"bar": "missed, with an error in a change of 20%, against a bar of 13% and 44% for predicting no change", "least_change_taken_as_resolved": "22%"}, "refractive index": {"bar": "missed, with an error in a change of 11%, against a bar of 3.5% and 22% for predicting no change", "least_change_taken_as_resolved": "13%"}, "mean bond length": {"bar": "missed, with an error in a change of 2.7% among films, against a bar of 2% and 22% for predicting no change", "least_change_taken_as_resolved": "4%"}, "mean coordination number": {"bar": "missed, with an error in a change of 13% (15% among films), against a bar of 10% and 69% for predicting no change", "least_change_taken_as_resolved": "17%"}}, "failed": {"Tauc gap, between like materials": "an error in a change of 29%, against a bar of 9% and 24% for predicting no change"}}, "atoms_in_the_cell": {"Ga": 4, "Ge": 23, "Se": 71}, "density_g_per_cm3": 3.976, "youngs_modulus_gpa": 12.256, "mean_coordination": 2.592, "mean_bond_length_angstrom": 2.38, "formation_energy_ev_per_atom": -0.18, "refractive_index": 2.426, "tauc_gap_ev": 1.61, "bulk_modulus_gpa": 10.665, "shear_modulus_gpa": 4.683, "electronic_dielectric_constant": 5.717, "hse06_gap_between_levels_at_gamma_ev": 1.552, "failures": [], "structure_from_the_learned_potential": {"cubic_cell_side_angstrom": 14.51, "positions_angstrom": {"Ga": [[7.874, 12.238, 4.502], [2.433, 10.808, 12.166], [6.519, 14.306, 13.794], [9.293, 11.709, 0.968]], "Ge": [[2.611, 8.79, 4.729], [13.529, 1.248, 4.66], [6.811, 0.093, 7.469], [10.405, 5.816, 10.831], [7.754, 4.971, 4.469], [9.181, 5.469, 7.567], [11.656, 10.153, 8.281], [1.178, 7.007, 7.437], [10.232, 5.684, 2.905], [13.188, 12.674, 7.425], [14.183, 9.301, 0.328], [2.864, 13.966, 13.533], [12.357, 2.931, 1.774], [9.813, 12.61, 12.509], [2.034, 5.355, 5.164], [6.515, 11.099, 7.522], [8.327, 1.302, 12.073], [5.302, 8.55, 12.249], [11.011, 9.098, 2.042], [12.746, 6.739, 9.27], [1.146, 2.259, 0.296], [4.738, 10.925, 4.473], [3.192, 2.79, 2.578]], "Se": [[5.562, 2.563, 2.432], [4.002, 2.834, 7.816], [5.353, 4.24, 10.773], [1.12, 12.86, 0.342], [11.978, 7.513, 11.358], [3.244, 12.916, 11.485], [9.786, 4.537, 12.706], [10.011, 4.126, 4.662], [7.209, 12.808, 8.985], [2.7, 9.525, 10.213], [4.146, 10.078, 13.832], [12.022, 8.526, 14.437], [2.008, 6.901, 3.357], [11.678, 1.098, 6.219], [12.724, 0.376, 8.167], [11.247, 12.541, 14.338], [9.755, 12.683, 3.086], [4.601, 13.96, 0.624], [8.554, 3.395, 11.001], [8.823, 9.383, 1.335], [0.464, 12.747, 5.813], [6.581, 7.105, 13.592], [13.406, 2.31, 14.229], [11.989, 7.946, 7.38], [13.71, 3.415, 3.657], [14.385, 5.505, 6.14], [2.58, 10.838, 3.524], [11.32, 7.571, 3.811], [6.12, 9.111, 8.802], [7.431, 6.57, 6.165], [14.287, 9.906, 2.579], [12.966, 14.376, 2.796], [12.139, 11.039, 2.848], [2.157, 4.295, 1.057], [3.314, 3.299, 9.978], [4.537, 12.019, 6.581], [6.583, 10.042, 10.943], [10.619, 10.541, 11.694], [11.486, 4.982, 1.019], [3.54, 7.507, 11.087], [2.11, 1.567, 12.784], [11.786, 4.568, 9.299], [7.952, 5.953, 2.315], [11.362, 11.568, 6.417], [6.17, 0.511, 11.544], [1.02, 0.506, 5.738], [2.665, 3.114, 4.868], [1.765, 0.89, 2.129], [8.224, 1.73, 8.507], [5.472, 3.64, 13.011], [4.944, 8.65, 5.135], [0.25, 11.271, 13.291], [0.544, 6.806, 9.674], [1.164, 9.215, 6.566], [8.283, 1.327, 14.422], [10.999, 1.09, 2.446], [3.337, 6.117, 7.003], [7.786, 14.467, 5.356], [3.076, 8.414, 0.665], [6.2, 3.15, 4.647], [8.07, 10.34, 5.946], [4.402, 0.534, 7.526], [9.681, 10.186, 9.595], [7.664, 12.106, 13.598], [4.819, 5.609, 14.118], [10.023, 14.458, 11.087], [6.135, 11.857, 2.906], [1.205, 7.654, 14.034], [8.536, 6.629, 9.685], [13.577, 11.187, 9.248], [7.383, 3.708, 7.512]]}}, "structure_relaxed_by_dft": {"cubic_cell_side_angstrom": 14.667, "positions_angstrom": {"Ga": [[8.004, 12.234, 4.543], [2.494, 10.868, 12.482], [6.663, 14.467, 13.947], [9.459, 11.72, 0.975]], "Ge": [[2.689, 8.835, 4.943], [13.699, 1.245, 4.608], [6.879, 0.024, 7.408], [10.162, 5.963, 10.892], [8.079, 4.892, 4.503], [8.785, 5.547, 7.988], [11.478, 10.695, 8.388], [0.929, 7.088, 7.438], [10.469, 5.632, 2.817], [13.168, 13.117, 7.574], [14.524, 9.43, 0.539], [3.047, 14.066, 13.82], [12.586, 2.862, 1.695], [9.932, 12.682, 12.694], [2.023, 5.405, 5.262], [6.622, 11.254, 7.619], [8.461, 1.193, 12.119], [5.329, 8.608, 12.333], [11.262, 9.125, 1.987], [12.419, 7.197, 9.052], [1.328, 2.262, 0.333], [4.875, 10.931, 4.604], [3.296, 2.881, 2.678]], "Se": [[5.678, 2.604, 2.533], [3.983, 2.838, 7.974], [5.182, 4.508, 10.92], [1.347, 13.017, 0.555], [11.805, 7.587, 11.302], [3.383, 12.952, 11.786], [9.917, 4.451, 12.629], [10.327, 4.08, 4.612], [7.436, 12.987, 8.986], [2.421, 9.477, 10.57], [4.292, 10.126, 14.018], [12.414, 8.663, 14.574], [2.219, 6.964, 3.491], [11.804, 1.164, 6.119], [12.86, 0.734, 8.156], [11.396, 12.61, 14.505], [9.886, 12.661, 3.12], [4.818, 14.141, 0.712], [8.754, 3.207, 10.897], [9.069, 9.355, 1.254], [0.245, 12.946, 5.927], [6.738, 7.263, 13.658], [13.742, 2.231, 14.378], [11.896, 8.579, 7.247], [13.906, 3.415, 3.586], [14.43, 5.587, 6.011], [2.696, 10.851, 3.69], [11.6, 7.509, 3.682], [5.899, 9.337, 8.868], [8.05, 6.732, 6.113], [14.489, 10.0, 2.794], [13.153, 14.453, 2.807], [12.266, 11.074, 2.945], [2.275, 4.337, 1.093], [3.349, 3.209, 10.177], [4.725, 12.253, 6.584], [6.506, 10.194, 11.023], [10.648, 10.601, 11.844], [11.582, 4.843, 0.882], [3.53, 7.5, 11.27], [2.341, 1.523, 13.011], [11.131, 5.015, 8.755], [8.135, 5.905, 2.364], [11.151, 12.259, 6.651], [6.289, 0.427, 11.664], [0.998, 0.497, 5.747], [2.747, 3.189, 4.976], [1.929, 0.939, 2.203], [8.4, 1.626, 8.494], [5.813, 3.767, 13.061], [4.994, 8.708, 5.531], [0.391, 11.426, 13.689], [0.011, 6.853, 9.595], [1.069, 9.303, 6.628], [8.448, 1.378, 14.462], [11.218, 1.026, 2.35], [3.12, 6.158, 7.252], [7.884, 14.52, 5.303], [3.31, 8.471, 0.799], [6.391, 3.193, 4.707], [8.215, 10.407, 6.114], [4.504, 0.573, 7.519], [9.606, 10.271, 9.776], [7.797, 12.223, 13.799], [5.121, 5.628, 14.29], [10.159, 14.468, 11.185], [6.288, 11.682, 2.958], [1.37, 7.753, 14.426], [8.16, 6.777, 9.913], [13.405, 11.605, 9.435], [7.502, 3.591, 7.531]]}}, "run_times": ["melt and quench on a learned NEP in LAMMPS, and an anneal on PET-MAD-S 1.6, 6 runs (98 to 102 atoms): 1,036 to 1,109 s each on 4 vCPUs (AMD EPYC).", "r²SCAN+rVV10 relaxation in VASP, 6 runs (98 to 102 atoms): 748 to 2,536 s each on 16 vCPUs (AMD EPYC, Intel Xeon).", "r²SCAN response to a field in VASP (98 atoms): 2,665 s on 16 vCPUs (Intel Xeon).", "r²SCAN+rVV10 force constants in VASP (98 atoms): 926 s on 16 vCPUs (AMD EPYC).", "r²SCAN+rVV10 elastic constants in VASP, 6 runs (98 to 102 atoms): 874 to 2,044 s each on 16 vCPUs (AMD EPYC, Intel Xeon).", "HSE06 levels in VASP, 4 runs (98 to 102 atoms): 249 to 1,678 s each on 16 vCPUs (AMD EPYC, Intel Xeon).", "r²SCAN optical spectrum in VASP, 4 runs (98 to 102 atoms): 454 to 867 s each on 16 vCPUs (AMD EPYC, Intel Xeon).", "r²SCAN response to a field in VASP, with no result, 3 runs: 125 to 236 s each on 16 vCPUs (AMD EPYC)."]}